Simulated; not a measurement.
{"formula": "MgPt2", "space_group": "Pnma", "property": "relaxed structure and formation energy", "method": {"name": "r²SCAN", "program": "our DFT code", "known_error": "On alloys and other crystals with few anions or none in our tests, it missed measured formation enthalpies by 0.05 eV per atom and volumes by 1.5% on average. Its competing phases and elements may have used any of our builds. Put on one zero, their energies agreed within 0.13 meV per atom in nine of ten, but about one magnetic run in fifty ended in another state."}, "notes": ["A learned potential took the relaxation's first steps, and DFT finished it. No distortion of lower symmetry was looked for, except any that an order of spins or orbitals brings, so the crystal may be unstable against one.", "The values with spin–orbit coupling rest on a further run, with no atom moved. All the others leave it out. In our tests on six compounds, our DFT code and VASP differed by 0.01 eV per atom on average in the coupling's effect on the formation energy.", "The hull is built from a list of measured and predicted phases of these elements, in the same method. Most of those were relaxed by a learned potential and then loosely by DFT, which in a few left the potential's cell as it was.", "In our tests the cohesive energies of 22 transition metals missed by 0.4 eV per atom on average, and a compound carries its elements' errors in proportion.", "The states at the Fermi level are averaged over about 0.1 eV.", "A label such as Pt1 counts that element's sites, in the structure's order.", "The formation energy is relative to hcp Mg and fcc Pt."], "values": {"formation_energy_eV_per_atom": -0.703, "energy_above_hull_meV_per_atom": 18, "cohesive_energy_eV_per_atom": 5.06, "band_gap_eV": 0.0, "states_at_fermi_level_per_eV_per_atom": 0.43, "unenhanced_sommerfeld_coefficient_mJ_per_K2_per_mol_of_atoms": 1.02, "density_g_per_cm3": 14.93, "volume_Å3_per_atom": 15.36, "magnetic_order": "none", "formation_energy_with_spin_orbit_eV_per_atom": -0.669, "band_gap_with_spin_orbit_eV": 0.0, "states_at_fermi_level_with_spin_orbit_per_eV_per_atom": 0.45, "dimensions_of_bonding": 3, "is_polar": false, "nearest_neighbours_Å": {"Mg–Pt": 2.71}, "neighbours": {"Mg": "10 Pt at 2.71 to 2.84 Å and 2 Mg at 2.98 Å [cuboctahedron]", "Pt1": "5 Mg (2 at 2.73, 2 at 2.78 and 1 at 2.81 Å) and 7 Pt at 2.77 to 2.83 Å [cuboctahedron]", "Pt2": "5 Mg at 2.71 to 2.84 Å and 7 Pt at 2.78 to 2.83 Å [cuboctahedron]"}, "lowest_mixture_of_other_formulas": [{"formula": "MgPt3", "space_group": "Pm-3m", "share_of_atoms": 0.667, "formation_energy_eV_per_atom": -0.625, "structure_is_from": "the Materials Project"}, {"formula": "MgPt", "space_group": "P4/mmm", "share_of_atoms": 0.333, "formation_energy_eV_per_atom": -0.912, "structure_is_by_analogy": true}], "energy_above_that_mixture_meV_per_atom": 18}, "structure": {"cell": {"a": 5.54, "b": 3.985, "c": 8.35}, "sites": [["Mg", "4c", 0.14, 0.25, 0.0942], ["Pt", "4c", 0.1118, 0.25, 0.7587], ["Pt", "4c", 0.1285, 0.25, 0.4207]], "relaxed_in": "r²SCAN", "before_relaxation": {"source": "a calculated one from the Alexandria database", "space_group": "Pnma", "cell": {"a": 5.595, "b": 4.007, "c": 8.429}, "sites": [["Mg", "4c", 0.1406, 0.25, 0.0937], ["Pt", "4c", 0.1113, 0.25, 0.7582], ["Pt", "4c", 0.1294, 0.25, 0.42]]}}, "notes_on_the_results": {"notes": ["Another structure of this formula, one from Alexandria in space group I4_1/amd, lies 18 meV per atom below the crystal. That structure has a formation energy of −0.720 eV per atom and 15.4 Å³ per atom, and is listed with 12 atoms in its primitive cell. On its own mesh of k-points, that structure's gap is zero in r²SCAN.", "The relaxed crystal is itself among the listed phases, one built by analogy with a form of MgPd₂.", "No lower state came from starting with parallel spins."]}, "run_times": {"relaxation_and_ground_state": ["The learned potential PET-MAD, first guess at the structure, which DFT may not use (12 atoms): 16 s on 4 vCPUs (AMD EPYC).", "Our DFT code, r²SCAN single point, 4 runs (12 atoms): from 12 s (180 k-points, light settings) to 42 s (180 k-points, spin-polarised, light settings) on 4 vCPUs (Intel Xeon), summing to 1.7 min.", "Our DFT code, r²SCAN single point (12 atoms, 500 k-points): 12 s on 16 vCPUs (Intel Xeon).", "Our DFT code, r²SCAN relaxation, 2 runs (12 atoms): 16 s (210 k-points, 5 steps) and 16 s (500 k-points, 4 steps) on 16 vCPUs (Intel Xeon).", "Our DFT code, r²SCAN single point with band energies (12 atoms, 240 k-points, bands at 230 k-points): 14 s on 16 vCPUs (Intel Xeon).", "Our DFT code, r²SCAN single point with density of states (12 atoms, 108 k-points, 864-point k-mesh for the density of states): 10 s on 16 vCPUs (Intel Xeon).", "Our DFT code, r²SCAN+SOC single point with density of states (12 atoms, 108 k-points, 864-point k-mesh for the density of states): 48 s on 16 vCPUs (Intel Xeon).", "Together these used 39 vCPU-minutes."]}}